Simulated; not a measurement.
{"series": "Te in Ge", "what_changes": "the dopant's concentration, and with it the shape of its ordered array", "about": "These values are gathered from the members' own records, and the series may have further members that aren't given here. A pair of members is compared in the methods that have both. The methods disagree on it if two put it in opposite orders, each by more than any stated margin, and it's otherwise too close to tell if one is within that margin. Signs are counted likewise. A percentage is null where the mean size is within the margin. Agreement between methods doesn't show that they're right.", "quantities": [{"quantity": "free electrons for each dopant, with holes negative", "methods_and_checks": ["Plane-wave PAW calculations in VASP 6.6.1 (our patched build) of ordered supercells with the undoped lattice, on r²SCAN's structures (with rVV10 in a layered host), with no spin–orbit coupling. Our own script unfolds their bands onto the host's."], "members": [{"member": "0.463% of the Ge sites (2.0×10²⁰ cm⁻³)", "note": "In TASK and LAK it has a moment. In r²SCAN, TASK and LAK its carriers are neither clearly free nor clearly bound. In r²SCAN and TASK the undoped host has a valley further into the gap than the edge that is followed."}, {"member": "0.781% of the Ge sites (3.4×10²⁰ cm⁻³)", "note": "In r²SCAN, TASK and LAK its carriers are neither clearly free nor clearly bound. In HSE06 its free carriers couldn't be counted reliably. In HSE06, r²SCAN and TASK the undoped host has a valley further into the gap than the edge that is followed."}, {"member": "1.56% of the Ge sites (6.8×10²⁰ cm⁻³)", "note": "In HSE06, r²SCAN and TASK the undoped host has a valley further into the gap than the edge that is followed.", "HSE06": 2.0, "r²SCAN": 2.0, "TASK": 2.0, "LAK": 2.0}, {"member": "1.85% of the Ge sites (8.1×10²⁰ cm⁻³)", "note": "In HSE06, r²SCAN and TASK the undoped host has a valley further into the gap than the edge that is followed.", "HSE06": 2.0, "r²SCAN": 2.0, "TASK": 2.0, "LAK": 2.0}, {"member": "3.12% of the Ge sites (1.4×10²¹ cm⁻³)", "note": "In HSE06, r²SCAN and TASK the undoped host has a valley further into the gap than the edge that is followed. In TASK it mixes so much with the band that its mass is rough.", "HSE06": 2.0, "r²SCAN": 2.0, "TASK": 2.0, "LAK": 2.0}], "agreement": {"margin": 0.15, "all methods": {"on_each_member's_sign": {"agree": 3, "disagree": 0}, "on_each_pair's_order": {"agree": 0, "disagree": 0, "too_close_to_tell": 3}}, "r²SCAN against HSE06": {"on_each_member's_sign": {"agree": 3, "disagree": 0}, "on_each_pair's_order": {"agree": 0, "disagree": 0, "too_close_to_tell": 3}, "mean_difference": 0.0, "mean_absolute_difference_as_percent_of_the_mean_size": 0.0, "mean_absolute_difference_in_changes_between_members_as_percent_of_their_mean_size": null}, "TASK against HSE06": {"on_each_member's_sign": {"agree": 3, "disagree": 0}, "on_each_pair's_order": {"agree": 0, "disagree": 0, "too_close_to_tell": 3}, "mean_difference": 0.0, "mean_absolute_difference_as_percent_of_the_mean_size": 0.0, "mean_absolute_difference_in_changes_between_members_as_percent_of_their_mean_size": null}, "LAK against HSE06": {"on_each_member's_sign": {"agree": 3, "disagree": 0}, "on_each_pair's_order": {"agree": 0, "disagree": 0, "too_close_to_tell": 3}, "mean_difference": 0.0, "mean_absolute_difference_as_percent_of_the_mean_size": 0.0, "mean_absolute_difference_in_changes_between_members_as_percent_of_their_mean_size": null}}}, {"quantity": "the change in the gap between the host's band edges, at the undoped lattice, in eV", "methods_and_checks": ["Plane-wave PAW calculations in VASP 6.6.1 (our patched build) of ordered supercells with the undoped lattice, on r²SCAN's structures (with rVV10 in a layered host), with no spin–orbit coupling. Our own script unfolds their bands onto the host's. None of these functionals has the carriers' dynamical screening, which narrows a real doped crystal's gap, and only the hybrid has part of their exchange. The gap's narrowing by carriers missed our check: for Si in β-Ga₂O₃ and Zn in GaAs, HSE06 gave only about 12% of that inferred from measurements, and the meta-GGAs about 5%. It missed our check on the differences between one host's dopants. The array's shape matters. For 147 dopants in two shapes of cell, scaled to one concentration, r²SCAN's change of gap differed by a median of 0.012 eV (28% of it), and for one in ten by over 0.04 eV, or more than its own size. The edges are the host's own, at Γ and at L, and each is the mean of any states that the dopant splits, at one k-point of the cell. Its own states, a split-off one or another valley may lie further into the gap."], "members": [{"member": "0.463% of the Ge sites (2.0×10²⁰ cm⁻³)", "note": "In TASK and LAK it has a moment. In r²SCAN, TASK and LAK its carriers are neither clearly free nor clearly bound. In r²SCAN and TASK the undoped host has a valley further into the gap than the edge that is followed.", "r²SCAN": -0.021, "TASK": -0.028, "LAK": -0.03}, {"member": "0.781% of the Ge sites (3.4×10²⁰ cm⁻³)", "note": "In r²SCAN, TASK and LAK its carriers are neither clearly free nor clearly bound. In HSE06 its free carriers couldn't be counted reliably. In HSE06, r²SCAN and TASK the undoped host has a valley further into the gap than the edge that is followed.", "HSE06": -0.05, "r²SCAN": -0.022, "TASK": -0.031, "LAK": -0.031}, {"member": "1.56% of the Ge sites (6.8×10²⁰ cm⁻³)", "note": "In HSE06, r²SCAN and TASK the undoped host has a valley further into the gap than the edge that is followed.", "HSE06": -0.049, "r²SCAN": -0.009, "TASK": -0.025, "LAK": -0.028}, {"member": "1.85% of the Ge sites (8.1×10²⁰ cm⁻³)", "note": "In HSE06, r²SCAN and TASK the undoped host has a valley further into the gap than the edge that is followed.", "HSE06": -0.134, "r²SCAN": -0.052, "TASK": -0.08, "LAK": -0.09}, {"member": "3.12% of the Ge sites (1.4×10²¹ cm⁻³)", "note": "In HSE06, r²SCAN and TASK the undoped host has a valley further into the gap than the edge that is followed. In TASK it mixes so much with the band that its mass is rough.", "HSE06": -0.015, "r²SCAN": 0.011, "TASK": -0.015, "LAK": -0.021}], "agreement": {"margin": 0.01, "all methods": {"on_each_member's_sign": {"agree": 3, "disagree": 1, "too_close_to_tell": 1}, "on_each_pair's_order": {"agree": 4, "disagree": 0, "too_close_to_tell": 6}}, "TASK against r²SCAN": {"on_each_member's_sign": {"agree": 3, "disagree": 1, "too_close_to_tell": 1}, "on_each_pair's_order": {"agree": 6, "disagree": 0, "too_close_to_tell": 4}, "mean_difference": -0.0172, "mean_absolute_difference_as_percent_of_the_mean_size": 74.8, "mean_absolute_difference_in_changes_between_members_as_percent_of_their_mean_size": 42.4}, "LAK against r²SCAN": {"on_each_member's_sign": {"agree": 3, "disagree": 1, "too_close_to_tell": 1}, "on_each_pair's_order": {"agree": 4, "disagree": 0, "too_close_to_tell": 6}, "mean_difference": -0.0214, "mean_absolute_difference_as_percent_of_the_mean_size": 93.0, "mean_absolute_difference_in_changes_between_members_as_percent_of_their_mean_size": 58.3}, "HSE06 against r²SCAN": {"on_each_member's_sign": {"agree": 2, "disagree": 1, "too_close_to_tell": 1}, "on_each_pair's_order": {"agree": 5, "disagree": 0, "too_close_to_tell": 1}, "mean_difference": -0.044, "mean_absolute_difference_as_percent_of_the_mean_size": 187.2, "mean_absolute_difference_in_changes_between_members_as_percent_of_their_mean_size": 89.1}}}, {"quantity": "the change in the gap once the lattice is free, in eV", "methods_and_checks": ["Plane-wave PAW calculations in VASP 6.6.1 (our patched build) of ordered supercells with the undoped lattice, on r²SCAN's structures (with rVV10 in a layered host), with no spin–orbit coupling. Our own script unfolds their bands onto the host's. None of these functionals has the carriers' dynamical screening, which narrows a real doped crystal's gap, and only the hybrid has part of their exchange. The gap's narrowing by carriers missed our check: for Si in β-Ga₂O₃ and Zn in GaAs, HSE06 gave only about 12% of that inferred from measurements, and the meta-GGAs about 5%. It missed our check on the differences between one host's dopants. The array's shape matters. For 147 dopants in two shapes of cell, scaled to one concentration, r²SCAN's change of gap differed by a median of 0.012 eV (28% of it), and for one in ten by over 0.04 eV, or more than its own size. The edges are the host's own, at Γ and at L, and each is the mean of any states that the dopant splits, at one k-point of the cell. Its own states, a split-off one or another valley may lie further into the gap. To that is added the undoped host's change of gap, in r²SCAN, under the strain that would free the doped cell."], "members": [{"member": "0.781% of the Ge sites (3.4×10²⁰ cm⁻³)", "note": "In r²SCAN, TASK and LAK its carriers are neither clearly free nor clearly bound. In HSE06 its free carriers couldn't be counted reliably. In HSE06, r²SCAN and TASK the undoped host has a valley further into the gap than the edge that is followed.", "HSE06": -0.079, "r²SCAN": -0.051, "TASK": -0.06, "LAK": -0.06}, {"member": "1.56% of the Ge sites (6.8×10²⁰ cm⁻³)", "note": "In HSE06, r²SCAN and TASK the undoped host has a valley further into the gap than the edge that is followed.", "HSE06": -0.103, "r²SCAN": -0.063, "TASK": -0.079, "LAK": -0.081}, {"member": "1.85% of the Ge sites (8.1×10²⁰ cm⁻³)", "note": "In HSE06, r²SCAN and TASK the undoped host has a valley further into the gap than the edge that is followed.", "HSE06": -0.194, "r²SCAN": -0.112, "TASK": -0.14, "LAK": -0.149}, {"member": "3.12% of the Ge sites (1.4×10²¹ cm⁻³)", "note": "In HSE06, r²SCAN and TASK the undoped host has a valley further into the gap than the edge that is followed. In TASK it mixes so much with the band that its mass is rough.", "HSE06": -0.112, "r²SCAN": -0.085, "TASK": -0.111, "LAK": -0.117}], "agreement": {"margin": 0.01, "all methods": {"on_each_member's_sign": {"agree": 4, "disagree": 0}, "on_each_pair's_order": {"agree": 5, "disagree": 0, "too_close_to_tell": 1}}, "r²SCAN against HSE06": {"on_each_member's_sign": {"agree": 4, "disagree": 0}, "on_each_pair's_order": {"agree": 5, "disagree": 0, "too_close_to_tell": 1}, "mean_difference": 0.0442, "mean_absolute_difference_as_percent_of_the_mean_size": 36.3, "mean_absolute_difference_in_changes_between_members_as_percent_of_their_mean_size": 50.0}, "TASK against HSE06": {"on_each_member's_sign": {"agree": 4, "disagree": 0}, "on_each_pair's_order": {"agree": 5, "disagree": 0, "too_close_to_tell": 1}, "mean_difference": 0.0245, "mean_absolute_difference_as_percent_of_the_mean_size": 20.1, "mean_absolute_difference_in_changes_between_members_as_percent_of_their_mean_size": 46.3}, "LAK against HSE06": {"on_each_member's_sign": {"agree": 4, "disagree": 0}, "on_each_pair's_order": {"agree": 5, "disagree": 0, "too_close_to_tell": 1}, "mean_difference": 0.0203, "mean_absolute_difference_as_percent_of_the_mean_size": 18.6, "mean_absolute_difference_in_changes_between_members_as_percent_of_their_mean_size": 43.2}}}, {"quantity": "the lattice's mean linear strain over the dopants' density, in Å³", "methods_and_checks": ["r²SCAN in VASP 6.6.1 (our patched build): the stress of an ordered supercell, relaxed at the undoped lattice, over the host's stiffness. Against measured lattices, for 17 dopants in Si, Ge, diamond, GaAs, GaSb and two oxides, the median error in the strain over the dopants' density was 0.25 Å³, or 9%, with every sign right, which passed our check. In those oxides, Nb's in SrTiO₃ was 1% too large, and Sn's in In₂O₃ 37% too small. It has no layered host. "], "members": [{"member": "0.781% of the Ge sites (3.4×10²⁰ cm⁻³)", "note": "In r²SCAN, TASK and LAK its carriers are neither clearly free nor clearly bound. In HSE06 its free carriers couldn't be counted reliably. In HSE06, r²SCAN and TASK the undoped host has a valley further into the gap than the edge that is followed.", "r²SCAN": 8.35}, {"member": "1.56% of the Ge sites (6.8×10²⁰ cm⁻³)", "note": "In HSE06, r²SCAN and TASK the undoped host has a valley further into the gap than the edge that is followed.", "r²SCAN": 7.73}, {"member": "1.85% of the Ge sites (8.1×10²⁰ cm⁻³)", "note": "In HSE06, r²SCAN and TASK the undoped host has a valley further into the gap than the edge that is followed.", "r²SCAN": 7.27}, {"member": "3.12% of the Ge sites (1.4×10²¹ cm⁻³)", "note": "In HSE06, r²SCAN and TASK the undoped host has a valley further into the gap than the edge that is followed. In TASK it mixes so much with the band that its mass is rough.", "r²SCAN": 6.95}]}]}